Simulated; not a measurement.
{"series": "Capture at the levels of Ti_Si–v_Si in 4H-SiC", "what_changes": "the charge", "about": "These values are gathered from the members' own records, and the series may have further members that aren't given here. A pair of members is compared in the methods that have both. The methods disagree on it if two put it in opposite orders, each by more than any stated margin, and it's otherwise too close to tell if one is within that margin. Signs are counted likewise. A percentage is null where the mean size is within the margin. Agreement between methods doesn't show that they're right.", "quantities": [{"quantity": "the level above the valence band, in eV", "methods_and_checks": ["DFT, in supercells of 120 to 224 sites, with the screened hybrid HSE06, r²SCAN with 1/ε∞ of exact exchange (DD-r²SCAN), the middle-range hybrid HISS and plain r²SCAN. Each has its own band edges and its own curves, along the line between the two charges' minima. A small v is a vacancy. HSE06's levels passed their lab check, missing 55 measured ones, mostly in Si, Ge and GaN, by 0.13 eV on average (10% of the gap), while HISS's and r²SCAN's failed it. HSE06's differences within a host missed by 0.14 eV, nearly their own mean size, its only three in oxides were about 0.4 eV too shallow, and no gate oxide or silicon nitride was checked."], "members": [{"member": "(0/-1)", "note": "It lies on the hexagonal site of Si and the quasi-cubic site of Si. Its own record has further notes. The search for starts, in HSE06 or r²SCAN, met a state well under its own lowest Ti_Si–v_Si(0), at this charge or another, in which the host had rearranged further or another defect had formed. That state wasn't taken as a start. The search for starts, in HSE06 or r²SCAN, met a state well under its own lowest Ti_Si–v_Si(-1), at this charge or another, in which the host had rearranged further or another defect had formed. That state wasn't taken as a start.", "HSE06": 1.02, "DD-r²SCAN": 1.2, "HISS": 1.44, "r²SCAN": 0.63}, {"member": "(-1/-2)", "note": "It lies on the hexagonal site of Si and the quasi-cubic site of Si. Its own record has further notes. The search for starts, in HSE06 or r²SCAN, met a state well under its own lowest Ti_Si–v_Si(-1), at this charge or another, in which the host had rearranged further or another defect had formed. That state wasn't taken as a start.", "HSE06": 2.14, "DD-r²SCAN": 2.32, "HISS": 2.52, "r²SCAN": 1.76}, {"member": "(-2/-3)", "note": "It lies on the hexagonal site of Si and the quasi-cubic site of Si.", "HSE06": 2.6, "DD-r²SCAN": 2.79, "HISS": 3.0, "r²SCAN": 2.25}], "agreement": {"margin": 0.03, "all methods": {"on_each_member's_sign": {"agree": 3, "disagree": 0}, "on_each_pair's_order": {"agree": 3, "disagree": 0}}, "DD-r²SCAN against HSE06": {"on_each_member's_sign": {"agree": 3, "disagree": 0}, "on_each_pair's_order": {"agree": 3, "disagree": 0}, "mean_difference": 0.183, "mean_absolute_difference_as_percent_of_the_mean_size": 9.5, "mean_absolute_difference_in_changes_between_members_as_percent_of_their_mean_size": 0.6}, "HISS against HSE06": {"on_each_member's_sign": {"agree": 3, "disagree": 0}, "on_each_pair's_order": {"agree": 3, "disagree": 0}, "mean_difference": 0.4, "mean_absolute_difference_as_percent_of_the_mean_size": 20.8, "mean_absolute_difference_in_changes_between_members_as_percent_of_their_mean_size": 2.5}, "r²SCAN against HSE06": {"on_each_member's_sign": {"agree": 3, "disagree": 0}, "on_each_pair's_order": {"agree": 3, "disagree": 0}, "mean_difference": -0.373, "mean_absolute_difference_as_percent_of_the_mean_size": 19.4, "mean_absolute_difference_in_changes_between_members_as_percent_of_their_mean_size": 2.5}}}, {"quantity": "the mean of the two charges' relaxation energies, in eV", "methods_and_checks": ["DFT, in supercells of 120 to 224 sites, with the screened hybrid HSE06, r²SCAN with 1/ε∞ of exact exchange (DD-r²SCAN), the middle-range hybrid HISS and plain r²SCAN. Each has its own band edges and its own curves, along the line between the two charges' minima. A small v is a vacancy. These missed their lab check: 20 in HSE06, mostly in GaN, were too large by 0.17 eV on average (53% of their mean), as an offset and not a factor, though changes within a host were good to 28%."], "members": [{"member": "(0/-1)", "note": "It lies on the hexagonal site of Si and the quasi-cubic site of Si. Its own record has further notes.", "HSE06": 0.25, "DD-r²SCAN": 0.26, "HISS": 0.31, "r²SCAN": 0.22}, {"member": "(-1/-2)", "note": "It lies on the hexagonal site of Si and the quasi-cubic site of Si. Its own record has further notes.", "HSE06": 0.31, "DD-r²SCAN": 0.35, "HISS": 0.42, "r²SCAN": 0.27}, {"member": "(-2/-3)", "note": "It lies on the hexagonal site of Si and the quasi-cubic site of Si.", "HSE06": 0.38, "DD-r²SCAN": 0.41, "HISS": 0.47, "r²SCAN": 0.32}], "agreement": {"margin": 0.03, "all methods": {"on_each_member's_sign": {"agree": 3, "disagree": 0}, "on_each_pair's_order": {"agree": 3, "disagree": 0}}, "DD-r²SCAN against HSE06": {"on_each_member's_sign": {"agree": 3, "disagree": 0}, "on_each_pair's_order": {"agree": 3, "disagree": 0}, "mean_difference": 0.0267, "mean_absolute_difference_as_percent_of_the_mean_size": 8.5, "mean_absolute_difference_in_changes_between_members_as_percent_of_their_mean_size": 23.1}, "HISS against HSE06": {"on_each_member's_sign": {"agree": 3, "disagree": 0}, "on_each_pair's_order": {"agree": 3, "disagree": 0}, "mean_difference": 0.0867, "mean_absolute_difference_as_percent_of_the_mean_size": 27.7, "mean_absolute_difference_in_changes_between_members_as_percent_of_their_mean_size": 38.5}, "r²SCAN against HSE06": {"on_each_member's_sign": {"agree": 3, "disagree": 0}, "on_each_pair's_order": {"agree": 3, "disagree": 0}, "mean_difference": -0.0433, "mean_absolute_difference_as_percent_of_the_mean_size": 13.8, "mean_absolute_difference_in_changes_between_members_as_percent_of_their_mean_size": 23.1}}}, {"quantity": "the classical barrier to capturing an electron, in eV, where the level is in the gap and the curves give one under 2.5", "methods_and_checks": ["DFT, in supercells of 120 to 224 sites, with the screened hybrid HSE06, r²SCAN with 1/ε∞ of exact exchange (DD-r²SCAN), the middle-range hybrid HISS and plain r²SCAN. Each has its own band edges and its own curves, along the line between the two charges' minima. A small v is a vacancy. These missed their lab check: half of 16 in HSE06 were 0.12 to 2.3 eV where the measured activation energy is under 0.09, so a high one doesn't show that the real capture is slow."], "members": [{"member": "(0/-1)", "note": "It lies on the hexagonal site of Si and the quasi-cubic site of Si. Its own record has further notes. HSE06's is over 2.5."}, {"member": "(-1/-2)", "note": "It lies on the hexagonal site of Si and the quasi-cubic site of Si. Its own record has further notes. DD-r²SCAN's rests on an extended curve. In DD-r²SCAN the carrier moves to other atoms on the way to the conduction band, and the curves follow it."}, {"member": "(-2/-3)", "note": "It lies on the hexagonal site of Si and the quasi-cubic site of Si. HSE06's, DD-r²SCAN's, HISS's and r²SCAN's rest on an extended curve.", "HSE06": 0.03, "DD-r²SCAN": 0.07, "HISS": 0.03, "r²SCAN": 0.0}]}, {"quantity": "the classical barrier to capturing a hole, in eV, where the level is in the gap and the curves give one under 2.5", "methods_and_checks": ["DFT, in supercells of 120 to 224 sites, with the screened hybrid HSE06, r²SCAN with 1/ε∞ of exact exchange (DD-r²SCAN), the middle-range hybrid HISS and plain r²SCAN. Each has its own band edges and its own curves, along the line between the two charges' minima. A small v is a vacancy. These missed their lab check: half of 16 in HSE06 were 0.12 to 2.3 eV where the measured activation energy is under 0.09, so a high one doesn't show that the real capture is slow."], "members": [{"member": "(0/-1)", "note": "It lies on the hexagonal site of Si and the quasi-cubic site of Si. Its own record has further notes."}, {"member": "(-1/-2)", "note": "It lies on the hexagonal site of Si and the quasi-cubic site of Si. Its own record has further notes. HSE06's is over 2.5."}, {"member": "(-2/-3)", "note": "It lies on the hexagonal site of Si and the quasi-cubic site of Si. HSE06's is over 2.5."}]}]}